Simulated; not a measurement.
{"formula": "FePd12Cu3", "space_group": "P4/mmm", "property": "plasma frequency and Fermi velocity", "method": {"name": "r²SCAN", "program": "The DFT code and BoltzTraP2 26.3.1", "known_error": "In our tests on 28 metals, its plasma frequencies missed the measured ones by 13% in the median and were mostly too high, most of all in the magnets Fe and FeSn, at 1.7 and 2.6 times the measured."}, "notes": ["BoltzTraP2 interpolated the bands from 11025 irreducible k-points. The sums over the Fermi surface are at 300 K, without spin–orbit coupling. The plasma frequency is Drude's, unscreened. All electrons are taken to have one mean free path λ, which isn't calculated. Correlations that make electrons heavier are left out.", "These are the figures of the magnetic order that is given, and can change much with that order.", "The remaining notes are on the crystal's structure and ground state.", "r²SCAN puts the magnetic metals Cr, Fe and Co too low in energy beside many of their compounds, so one that has been made can seem unstable, most of all where that element is among its competing phases.", "r²SCAN can give a metal moments that are too large, or that the real one lacks, and can choose the wrong order."], "structure": {"cell": {"a": 3.852, "c": 15.309}, "sites": [["Fe", "1a", 0, 0, 0], ["Pd", "1c", 0.5, 0.5, 0], ["Pd", "1d", 0.5, 0.5, 0.5], ["Pd", "2h", 0.5, 0.5, 0.2502], ["Pd", "4i", 0, 0.5, 0.1244], ["Pd", "4i", 0, 0.5, 0.3755], ["Cu", "1b", 0, 0, 0.5], ["Cu", "2g", 0, 0, 0.2508]], "relaxed_in": "r²SCAN", "starting_structure": "a calculated one from the Alexandria database"}, "values": {"plasma_frequency_eV": 5.28, "rms_fermi_velocity_1e5_m_per_s": 3.9, "resistivity_times_mean_free_path_1e-16_ohm_m2": 9.0, "lowest_plasma_frequency_eV": 4.99, "highest_plasma_frequency_eV": 5.41, "resistivity_times_mean_free_path_along_best_axis_1e-16_ohm_m2": 8.49, "resistivity_times_mean_free_path_along_worst_axis_1e-16_ohm_m2": 10.2, "spin_polarisation_of_current_percent": 39}, "ground_state": {"method": "r²SCAN", "program": "dft", "energy_above_hull_meV_per_atom": 20, "magnetic_order": "ferromagnetic"}, "notes_on_the_results": {"notes": ["The plasma frequency is 5.41 eV in the ab plane and 4.99 along c, with a root mean square of 5.28.", "The resistivity times λ is 8.49 × 10⁻¹⁶ Ω m² in the ab plane and 10.2 along c, with a harmonic mean of 9.00.", "The mean plasma frequency is 4.41 eV for the majority spin and 2.90 eV for the minority spin, which add in squares. In these sums the two spins have 0.36 and 0.63 states per eV and atom, with root-mean-square velocities of 5.40 and 2.69 × 10⁵ m/s. With one relaxation time, the current's spin polarisation is 39%, in favour of the majority spin."]}, "run_times": {"this_property": ["r²SCAN single point with band energies, 83 runs (16 atoms, 1,152 k-points, spin-polarised): from 39 s (bands at 45 k-points) to 4.8 min (bands at 160 k-points) on 16 vCPUs, summing to 2.8 h.", "BoltzTraP2, band interpolation and Boltzmann transport, 5 runs (16 atoms): from 10 s (24 bands, 45 irreducible k-points) to 38 s (26 bands, 1,539 irreducible k-points) on 4 vCPUs (Intel Xeon), summing to 1.7 min.", "BoltzTraP2, band interpolation and Boltzmann transport, 2 runs (16 atoms, 26 bands): 93 s (4,075 irreducible k-points) and 14 min (11,025 irreducible k-points) on 32 vCPUs.", "Together these used 53 vCPU-hours."]}}